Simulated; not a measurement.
{"formula": "CdPd3O4", "space_group": "Pm-3n", "property": "band gap", "method": {"name": "HSE06, without phonons or spin–orbit coupling, but for the values that name the coupling", "program": "dft", "known_error": "We have no test on such crystals, and in our tests on nine compounds of Pd, Pt or Ir without moments, none an oxide, fluoride or chloride, HSE06 missed the measured gap by 0.3 eV on average, either way."}, "notes": ["The change that spin–orbit coupling makes to the gap is from HSE06 made self-consistent with it."], "caution": "The crystal's structure or ground state is in some doubt; see the notes after the results.", "structure": {"cell": {"a": 5.758}, "sites": [["Cd", "2a", 0, 0, 0], ["Pd", "6c", 0.25, 0, 0.5], ["O", "8e", 0.25, 0.25, 0.25]], "relaxed_in": "r²SCAN", "starting_structure": "a measured one from the Crystallography Open Database"}, "values": {"band_gap_eV": 0.37, "gap_type": "direct", "valence_top_at": "Γ", "conduction_bottom_at": "Γ", "least_direct_gap_eV": 0.37, "band_gap_with_spin_orbit_eV": 0.29, "least_direct_gap_with_spin_orbit_eV": 0.29}, "ground_state": {"method": "r²SCAN", "program": "dft", "energy_above_hull_meV_per_atom": 0, "band_gap_eV": 0.0, "magnetic_order": "none"}, "notes_on_the_results": {"notes": ["The remaining notes are on the crystal's structure and ground state.", "The ground state's bands, in r²SCAN, touch or overlap only slightly, and that functional can close a real gap."]}, "run_times": {"this_property": ["HSE06 single point with band energies, 3 runs (16 atoms, 5×5×5 k-mesh): from 50 s (bands at 3 k-points) to 57 s (bands at 7 k-points) on 16 vCPUs (AMD EPYC), summing to 2.6 min.", "HSE06 single point (16 atoms, 5×5×5 k-mesh): 31 s on 16 vCPUs (AMD EPYC).", "r²SCAN+SOC single point with band energies (16 atoms, 128 k-points, with a search for the band edges over many further k-points): 13 s on 16 vCPUs (AMD EPYC).", "HSE06+SOC single point with band energies, 3 runs (16 atoms, 5×5×5 k-mesh): from 4.4 min (bands at 3 k-points) to 4.5 min (bands at 1 k-point) on 32 vCPUs (AMD EPYC), summing to 13 min.", "Together these used 8.0 vCPU-hours."]}}